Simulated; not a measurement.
{"formula": "Cu2CdSiS4", "space_group": "Pmn2_1", "property": "the gap in a hybrid whose share of exact exchange follows the crystal's screening", "method": {"name": "a dielectric-dependent hybrid, starting from the crystal as relaxed in r²SCAN", "program": "dft", "run_in": "DD-r²SCANH with spin–orbit coupling", "in_general": "DD-r²SCANH is r²SCAN with a share 1/ε∞ of exact exchange at every range. Elements beyond Ni bring spin–orbit coupling, except beside some lanthanides. Zero-point motion, narrowing wide gaps by up to 1 eV, is omitted. Allowing for both, over 39 solids (Riemelmoser et al., 2026, Nat. Commun. 17, 8323) its mean error was 0.1 eV for gaps under 4.5 eV and 0.4 above. HSE06 rivals it only below 2 eV. The DFT code gives the permittivity and the levels, and our own scripts find the band edges among them.", "caveats": ["This hybrid has no fitted number, but its authors chose r²SCAN as its base by agreement with measured band gaps, and this crystal may have been among those compared."]}, "notes": ["The DFT code calculated the crystal as relaxed in r²SCAN, with no atom moved, in the dielectric-dependent hybrid DD-r²SCANH, which here is r²SCAN with 14.9% exact exchange at every range."], "structure": {"cell": {"a": 7.611, "b": 6.44, "c": 6.239}, "sites": [["Cu", "4b", 0.2484, 0.1752, 0], ["Cd", "2a", 0, 0.3468, 0.4969], ["Si", "2a", 0, 0.6809, 0.9934], ["S", "2a", 0, 0.359, 0.9042], ["S", "2a", 0, 0.7086, 0.3361], ["S", "4b", 0.2238, 0.8405, 0.8653]], "relaxed_in": "r²SCAN", "starting_structure": "a calculated one from the Materials Project"}, "values": {"band_gap_by_DD-r²SCANH_in_eV": 2.51, "excess_of_the_least_direct_gap_over_the_band_gap_by_DD-r²SCANH_in_eV": 0, "electronic_permittivity_by_r²SCAN": 6.73}, "notes_on_the_results": {"notes": ["That share is the inverse of the electronic permittivity, which by perturbation theory in r²SCAN is 6.73, the mean of the principal values 6.59, 6.64 and 6.95.", "Band gap in DD-r²SCANH, with spin–orbit coupling: 2.51 eV, direct, at Γ. Without the coupling the band gap is 2.52 eV. The change that the coupling makes was found on a coarser k-mesh."]}, "run_times": {"this_calculation": ["r²SCAN DFPT permittivity and Born charges with their ground state (16 atoms, 72 k-points, further k-points of its own for the field's response): 91 s on 16 vCPUs (AMD EPYC).", "r²SCAN-based global hybrid single point with band energies, 2 runs (16 atoms, bands at 4 k-points): 55 s (3×3×3 k-mesh) and 8.2 min (54 k-points) on 16 vCPUs.", "r²SCAN+SOC single point with band energies (16 atoms, 24 k-points, with a search for the band edges over many further k-points): 4 s on one H100 GPU.", "r²SCAN-based global hybrid+SOC single point (16 atoms, 3×3×3 k-mesh): 8.4 min on 16 vCPUs (Intel Xeon).", "Together these used 5.1 vCPU-hours and 4 s of an H100."]}}